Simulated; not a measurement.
{"formula": "SrFe3Cr9O19", "space_group": "P6_3/mmc", "property": "band gap", "method": {"name": "HSE06, without phonons or spin–orbit coupling", "program": "dft", "known_error": "In our tests on 44 magnetic insulators of 3d metals, HSE06 missed the measured gap, mostly an edge of absorption, by 0.7 eV on average, and was usually too wide."}, "notes": ["The remaining notes are on the crystal's structure and ground state.", "r²SCAN+U can choose the wrong magnetic order, or give one to a crystal that really has none."], "structure": {"cell": {"a": 5.841, "c": 22.646}, "sites": [["Sr", "2c", "1/3", "2/3", 0.25], ["Fe", "2b", 0, 0, 0.25], ["Fe", "4f", "1/3", "2/3", 0.5276], ["Cr", "2a", 0, 0, 0], ["Cr", "4f", "1/3", "2/3", 0.6918], ["Cr", "12k", 0.1678, 0.3356, 0.1084], ["O", "4e", 0, 0, 0.1523], ["O", "4f", "1/3", "2/3", 0.0571], ["O", "6h", 0.8148, 0.6296, 0.25], ["O", "12k", 0.1538, 0.3076, 0.5534], ["O", "12k", 0.4928, 0.9856, 0.1516]], "relaxed_in": "r²SCAN+U (U = 2.5 eV on Fe and 1 eV on Cr)", "starting_structure": "a guess, made by putting other elements into another crystal's structure, and relaxing or resizing it with learned potentials"}, "values": {"band_gap_eV": 1.84, "gap_type": "direct", "valence_top_at": "Γ", "conduction_bottom_at": "Γ", "least_direct_gap_eV": 1.84, "sizes_of_the_largest_moments_within_atomic_spheres_μB": {"Fe": 3.83, "Cr": 2.44, "O": 0.16}}, "ground_state": {"method": "r²SCAN+U", "program": "dft", "energy_above_hull_meV_per_atom": 0, "band_gap_eV": 0.75, "magnetic_order": "ferrimagnetic"}, "notes_on_the_results": {"notes": ["Both edges belong to the majority spin."]}, "run_times": {"this_property": ["HSE06 single point with band energies (64 atoms, 9 k-points, bands at 4 k-points, spin-polarised): 89 s on 32 vCPUs (Intel Xeon)."]}}